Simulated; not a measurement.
{"formula": "CsAuTe", "space_group": "Pmma", "property": "Mössbauer parameters", "of": {"nucleus": "197Au"}, "method": {"name": "r²SCAN+rVV10", "program": "dft", "known_error": "Those of linear gold(I) were 11 to 38% too small, and those of square-planar gold(III) up to 1.9 mm/s off, most of all where the measured one is near zero."}, "notes": ["Spin–orbit coupling is left out, which can move the gradients at and beside Au and Te. In our tests it moved some heavy elements' by next to nothing, and Bi's in Bi₂Se₃ by over half.", "The line was fitted to shifts from −1.47 to +2.45 mm/s, so one outside that range may be further off.", "The remaining notes are on the crystal's structure and ground state.", "The gap in r²SCAN+rVV10 is typically 20 to 30% too narrow, by our tests.", "With spin–orbit coupling a gap in r²SCAN+rVV10 is usually too narrow, so it needn't be nearer the real one than the gap without."], "caution": "The crystal's structure or ground state is in some doubt; see the notes after the results.", "values": {"sites": {"Au": {"isomer_shift_mm_per_s": null, "quadrupole_splitting_mm_per_s": -4.81, "Vzz_1e21_V_per_m2": -44.7, "asymmetry": 0.31, "Vzz_axis": "towards a neighbouring Te"}}}, "structure": {"cell": {"a": 6.049, "b": 5.32, "c": 7.251}, "sites": [["Cs", "2e", 0.25, 0, 0.2883], ["Au", "2b", 0, 0.5, 0], ["Te", "2f", 0.25, 0.5, 0.7054]], "relaxed_in": "r²SCAN+rVV10", "starting_structure": "a calculated one from the Materials Project"}, "ground_state": {"method": "r²SCAN+rVV10", "program": "dft", "energy_above_hull_meV_per_atom": 0, "magnetic_order": "none"}, "notes_on_the_results": {"notes": ["The parameters are for atoms at rest. Velocities are for the γ ray of 77.3 keV. The splitting has the sign of eQVzz, for the ground level's tabulated quadrupole moment Q of +547 mb (Stone, IAEA, INDC(NDS)-0833, 2021).", "At Au the isomer shift comes out as +2.60 mm/s.", "By Löwdin's projections in the DFT code, Au's d orbitals hold 9.73 electrons, and dxy + dx²−y² − (dxz + dyz)/2 − dz² is +0.14, with z along the axis of Vzz. These counts move charge from anions to cations, so they compare only between sites with like neighbours, and to about 0.03 electron. A positive imbalance makes Vzz more positive, but uneven p orbitals, which aren't counted, often outweigh it.", "The isomer shift is against a source in Pt, from the density at the nucleus by a straight line that is fitted to the measured shifts of 12 sites. It misses those by nearly a fifth of their range, so the shift isn't given as a value.", "The remaining notes are on the crystal's structure and ground state.", "The crystal's relaxation moved far from the starting structure.", "Learned potentials relaxed some other structures of this formula and put them higher, and DFT didn't calculate them, so one may still be lower."]}, "run_times": {"this_property": ["r²SCAN+rVV10 single point with electric field gradients (6 atoms, 160 k-points): 29 s on 4 vCPUs (Intel Xeon).", "r²SCAN+rVV10 single point (6 atoms, 160 k-points): 19 s on 4 vCPUs (AMD EPYC).", "Together these used 3.2 vCPU-minutes."]}}